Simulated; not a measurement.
{"formula": "RbCuMnS3", "space_group": "P2_1/m", "property": "plasma frequency and Fermi velocity", "method": {"name": "r²SCAN", "program": "The DFT code and BoltzTraP2 26.3.1", "known_error": "In our tests on 28 metals, its plasma frequencies missed the measured ones by 13% in the median and were mostly too high, most of all in the magnets Fe and FeSn, at 1.7 and 2.6 times the measured."}, "notes": ["BoltzTraP2 interpolated the bands from 616 irreducible k-points. The sums over the Fermi surface are at 300 K, without spin–orbit coupling. The plasma frequency is Drude's, unscreened. All electrons are taken to have one mean free path λ, which isn't calculated. Correlations that make electrons heavier are left out.", "These are the figures of the magnetic order that is given, and can change much with that order.", "The remaining notes are on the crystal's structure and ground state.", "Without a U, r²SCAN can turn an insulating sulfide or selenide with moments into a metal, as r²SCAN did GaV₄S₈ in our tests, though most such metals had no gap in HSE06 either.", "r²SCAN can give a metal moments that are too large, or that the real one lacks, and can choose the wrong order."], "caution": "The crystal's structure or ground state is in some doubt; see the notes after the results.", "structure": {"cell": {"a": 8.383, "b": 3.641, "c": 9.189, "beta": 113.79}, "sites": [["Rb", "2e", 0.2322, 0.25, 0.2647], ["Cu", "2e", 0.0767, 0.25, 0.5996], ["Mn", "2e", 0.6754, 0.25, 0.149], ["S", "2e", 0.1391, 0.25, 0.8636], ["S", "2e", 0.5213, 0.25, 0.8672], ["S", "2e", 0.7724, 0.25, 0.4311]], "relaxed_in": "r²SCAN", "starting_structure": "a calculated one from the Alexandria database"}, "values": {"plasma_frequency_eV": 1.25, "rms_fermi_velocity_1e5_m_per_s": 2.08, "resistivity_times_mean_free_path_1e-16_ohm_m2": 75.7, "lowest_plasma_frequency_eV": 0.38, "highest_plasma_frequency_eV": 2.03, "resistivity_times_mean_free_path_along_best_axis_1e-16_ohm_m2": 30.6, "resistivity_times_mean_free_path_along_worst_axis_1e-16_ohm_m2": 471, "spin_polarisation_of_current_percent": 81}, "ground_state": {"method": "r²SCAN", "program": "dft", "energy_above_hull_meV_per_atom": 27, "magnetic_order": "ferromagnetic", "kind_of_order_is_decided_in_this_method": false}, "notes_on_the_results": {"notes": ["The plasma frequency is 2.03 eV along b, 0.66 at 11° from [101] and 0.38 at 6° from [10−1], with a root mean square of 1.25.", "The resistivity times λ is 30.6 × 10⁻¹⁶ Ω m² along b, 207 at 17° from [101] and 471 at 11° from [10−1], with a harmonic mean of 75.7.", "The mean plasma frequency is 1.19 eV for the majority spin and 0.39 eV for the minority spin, which add in squares. In these sums the two spins have 0.26 and 0.04 states per eV and atom, with root-mean-square velocities of 2.12 and 1.78 × 10⁵ m/s. With one relaxation time, the current's spin polarisation is 81%, in favour of the majority spin.", "The remaining notes are on the crystal's structure and ground state.", "The magnetic order is undecided, since the lowest states are too close to rank with confidence."]}, "run_times": {"this_property": ["r²SCAN single point with band energies, 6 runs (12 atoms, 384 k-points, spin-polarised): from 28 s (bands at 84 k-points) to 66 s (bands at 308 k-points) on 16 vCPUs (Intel Xeon), summing to 4.5 min.", "BoltzTraP2, band interpolation and Boltzmann transport, 3 runs (12 atoms, 9 bands): from 3 s (84 irreducible k-points) to 4 s (616 irreducible k-points) on 4 vCPUs (Intel Xeon), summing to 10 s.", "Together these used 73 vCPU-minutes."]}}